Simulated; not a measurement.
{"formula": "Ba2ZnSn7", "space_group": "P-4m2", "property": "relaxed structure and formation energy", "method": {"name": "r²SCAN", "program": "dft", "known_error": "On alloys and other crystals with few anions or none in our tests, it missed measured formation enthalpies by 0.05 eV per atom and volumes by 1.5% on average. Its competing phases and elements may have used any of our builds. Put on one zero, their energies agreed within 0.13 meV per atom in nine of ten, but about one magnetic run in fifty ended in another state."}, "notes": ["The values with spin–orbit coupling rest on a further run, with no atom moved. All the others leave it out.", "The hull is built from a list of measured and predicted phases of these elements, in the same method. Most of those were relaxed by a learned potential and then loosely by DFT, which in a few left the potential's cell as it was.", "The states at the Fermi level are averaged over about 0.1 eV.", "A label such as Sn1 counts that element's sites, in the structure's order.", "The formation energy is relative to bcc Ba, hcp Zn and grey Sn.", "Our list of phases has no other structure of this formula, so none was compared.", "r²SCAN puts grey tin, the reference for Sn, about 0.1 eV per atom too far below white tin, the metal (against the real difference in Mehl et al., arXiv:2010.07168). So a metal's formation energy can be about 0.1 eV too high for each Sn atom, as our fit to measured intermetallics also finds, with a wide scatter. That changes its energy above the hull only where elemental Sn is a competing phase."], "caution": "Some of these results are doubtful; see the notes after them.", "values": {"formation_energy_eV_per_atom": -0.318, "energy_above_hull_meV_per_atom": 112, "cohesive_energy_eV_per_atom": 3.16, "band_gap_eV": 0.0, "states_at_fermi_level_per_eV_per_atom": 0.39, "unenhanced_sommerfeld_coefficient_mJ_per_K2_per_mol_of_atoms": 0.92, "density_g_per_cm3": 6.21, "volume_Å3_per_atom": 31.33, "magnetic_order": "none", "formation_energy_with_spin_orbit_eV_per_atom": -0.319, "band_gap_with_spin_orbit_eV": 0.0, "states_at_fermi_level_with_spin_orbit_per_eV_per_atom": 0.41, "dimensions_of_bonding": 3, "is_polar": false, "nearest_neighbours_Å": {"Sn–Sn": 2.9, "Zn–Sn": 2.97, "Ba–Sn": 3.7}, "neighbours": {"Ba": "16 Sn at 3.70 to 4.15 Å and 2 Zn at 3.74 Å", "Zn": "4 Sn at 2.97 Å and 4 Ba at 3.74 Å", "Sn1, Sn2 and Sn3": "4 Sn at 2.97 to 2.98 Å and 4 Ba at 3.74 to 3.84 Å", "Sn4": "5 Sn (1 at 2.90 and 4 at 2.98 Å) and 5 Ba (1 at 3.88 and 4 at 4.15 Å)", "Sn5": "3 Sn (1 at 2.90 and 2 at 2.97 Å), 2 Zn at 2.97 Å and 5 Ba (1 at 3.70 and 4 at 4.11 Å)"}, "lowest_mixture_of_other_formulas": [{"formula": "BaSn2", "space_group": "P-3m1", "share_of_atoms": 0.45, "formation_energy_eV_per_atom": -0.696, "structure_is_from": "the Materials Project"}, {"formula": "Sn", "share_of_atoms": 0.3}, {"formula": "BaZn2Sn2", "space_group": "P4/nmm", "share_of_atoms": 0.25, "formation_energy_eV_per_atom": -0.467, "structure_is_from": "the Materials Project"}], "energy_above_that_mixture_meV_per_atom": 112}, "structure": {"cell": {"a": 5.468, "c": 10.48}, "sites": [["Ba", "2g", 0, 0.5, 0.2434], ["Zn", "1a", 0, 0, 0], ["Sn", "1b", 0.5, 0.5, 0], ["Sn", "1c", 0.5, 0.5, 0.5], ["Sn", "1d", 0, 0, 0.5], ["Sn", "2g", 0, 0.5, 0.6136], ["Sn", "2g", 0, 0.5, 0.8904]], "relaxed_in": "r²SCAN", "before_relaxation": {"source": "a calculated one from the Alexandria database", "space_group": "P-4m2", "cell": {"a": 5.099, "c": 12.506}, "sites": [["Ba", "2g", 0, 0.5, 0.2407], ["Zn", "1a", 0, 0, 0], ["Sn", "1b", 0.5, 0.5, 0], ["Sn", "1c", 0.5, 0.5, 0.5], ["Sn", "1d", 0, 0, 0.5], ["Sn", "2g", 0, 0.5, 0.6396], ["Sn", "2g", 0, 0.5, 0.8803]]}}, "notes_on_the_results": {"notes": ["DFT reaches this structure both by itself and after a learned potential has taken the relaxation's first steps. No distortion of lower symmetry was looked for, except any that an order of spins or orbitals brings, so the crystal may be unstable against one.", "The crystal's relaxation moved far from the starting structure.", "No moments survive from a start with parallel spins."]}, "run_times": {"relaxation_and_ground_state": ["The learned potential PET-MAD, first guess at the structure, which DFT may not use (10 atoms): 13 s on 4 vCPUs (AMD EPYC).", "r²SCAN single point, 5 runs (10 atoms): from 11 s (100 k-points, light settings) to 32 s (294 k-points) on 4 vCPUs (Intel Xeon), summing to 1.8 min.", "r²SCAN relaxation (10 atoms, 128 k-points, 5 steps): 12 s on 16 vCPUs (AMD EPYC).", "r²SCAN relaxation, 2 runs (10 atoms): 18 s (75 k-points, 3 steps) and 38 s (64 k-points, 9 steps) on 4 vCPUs (Intel Xeon).", "r²SCAN single point with band energies (10 atoms, 150 k-points, bands at 91 k-points): 12 s on 16 vCPUs (AMD EPYC).", "r²SCAN single point with density of states (10 atoms, 64 k-points, 512-point k-mesh for the density of states): 24 s on 4 vCPUs (AMD EPYC).", "r²SCAN+SOC single point with density of states (10 atoms, 64 k-points, 512-point k-mesh for the density of states): 50 s on 16 vCPUs (Intel Xeon).", "Together these used 33 vCPU-minutes."]}}